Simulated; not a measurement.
{"formula": "V2FePt", "space_group": "P4/mmm", "property": "Bader charges", "method": {"name": "r²SCAN, with Bader's analysis of the density", "program": "our DFT code", "known_error": "In our tests on over 100 crystals, our DFT code's and VASP's mean charges of an element differed by 0.01 e in the median, and by about 0.3 e at most, in perchlorates, where our DFT code's match a calculation with all the electrons."}, "notes": ["A Bader charge is not an oxidation state: in a salt it's usually smaller, and in an alloy it also counts how the atoms share the space.", "Our own script averages the atoms' charges, and gives any maximum of the density on a bond between two like atoms of a non-metal or metalloid to those atoms.", "Electrons between the atoms, as in an electride, count as an atom's unless the density has a maximum there.", "The values leave out spin–orbit coupling.", "The remaining notes are on the crystal's structure and ground state.", "r²SCAN puts the magnetic metals Cr, Fe and Co too low in energy beside many of their compounds, so one that has been made can seem unstable, most of all where that element is among its competing phases.", "r²SCAN can give a metal moments that are too large, or that the real one lacks, and can choose the wrong order."], "values": {"mean_charges_e": {"V": 0.95, "Fe": -0.12, "Pt": -1.77}, "mean_basin_volumes_Å3": {"V": 10.5, "Fe": 12.9, "Pt": 20.9}}, "structure": {"cell": {"a": 3.814, "c": 3.763}, "sites": [["V", "2e", 0, 0.5, 0.5], ["Fe", "1a", 0, 0, 0], ["Pt", "1c", 0.5, 0.5, 0]], "relaxed_in": "r²SCAN", "starting_structure": "a calculated one from the Alexandria database"}, "ground_state": {"method": "r²SCAN", "program": "our DFT code", "energy_above_hull_meV_per_atom": 141, "magnetic_order": "ferrimagnetic"}, "run_times": {"this_property": ["Our DFT code, r²SCAN single point with Bader charges (4 atoms, 3,920 k-points, spin-polarised): 1.8 min on 4 vCPUs (Intel Xeon)."]}}